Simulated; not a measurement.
{"formula": "RbCuCdO2", "space_group": "P2/c", "property": "relaxed structure and formation energy", "method": {"name": "r²SCAN", "program": "dft", "known_error": "On oxides and halides in our tests, it missed measured formation enthalpies by 0.07 eV per atom and volumes by 1% on average. Its competing phases and elements may have used any of our builds. Put on one zero, their energies agreed within 0.13 meV per atom in nine of ten, but about one magnetic run in fifty ended in another state."}, "notes": ["A learned potential took the relaxation's first steps, and DFT finished it. No distortion of lower symmetry was looked for, except any that an order of spins or orbitals brings, so the crystal may be unstable against one.", "The hull is built from a list of measured and predicted phases of these elements, in the same method. Most of those were relaxed by a learned potential and then loosely by DFT, which in a few left the potential's cell as it was.", "In our tests the cohesive energies of 22 transition metals missed by 0.4 eV per atom on average, and a compound carries its elements' errors in proportion.", "The formation energy is relative to bcc Rb, fcc Cu, hcp Cd and O₂ molecules.", "Our list of phases has no other structure of this formula, so none was compared.", "r²SCAN binds monovalent Cu in oxides too weakly against divalent Cu and the metal, by about 0.1 eV for each Cu atom in our test against measurement. So it makes Cu₂O unstable against CuO and Cu, though the real one is stable.", "r²SCAN puts Cu's and Ag's filled d levels too high, so such a compound's gap is typically 0.8 to 1.5 eV too narrow, and can close."], "structure": {"cell": {"a": 6.362, "b": 4.597, "c": 6.445, "beta": 102.82}, "sites": [["Rb", "2e", 0, 0.2799, 0.25], ["Cu", "2b", 0.5, 0.5, 0], ["Cd", "2f", 0.5, 0.9815, 0.25], ["O", "4g", 0.2983, 0.2142, 0.9639]], "relaxed_in": "r²SCAN", "before_relaxation": {"source": "a calculated one from the Alexandria database", "space_group": "P2/c", "cell": {"a": 6.44, "b": 4.667, "c": 6.556, "beta": 102.22}, "sites": [["Rb", "2e", 0, 0.2798, 0.25], ["Cu", "2b", 0.5, 0.5, 0], ["Cd", "2f", 0.5, 0.9822, 0.25], ["O", "4g", 0.298, 0.2153, 0.9656]]}}, "values": {"formation_energy_eV_per_atom": -1.091, "energy_above_hull_meV_per_atom": 48, "cohesive_energy_eV_per_atom": 3.37, "band_gap_eV": 1.81, "gap_is_direct": false, "least_direct_gap_eV": 2.03, "density_g_per_cm3": 5.3, "volume_Å3_per_atom": 18.38, "magnetic_order": "none", "dimensions_of_bonding": 3, "is_polar": false, "nearest_neighbours_Å": {"Cu–O": 1.82, "Cd–O": 2.27, "Rb–O": 2.94}, "neighbours": {"Rb": "6 O (2 at 2.94, 2 at 3.08 and 2 at 3.12 Å) [RbO₆ octahedron, angles 78 to 102°]", "Cu": "2 O at 1.82 Å (180° apart) and 4 Cd (2 at 2.74 and 2 at 2.88 Å)", "Cd": "4 O at 2.27 Å and 4 Cu (2 at 2.74 and 2 at 2.88 Å)", "O": "1 Cu at 1.82 Å, 2 Cd at 2.27 Å and 3 Rb (1 at 2.94, 1 at 3.08 and 1 at 3.12 Å)"}, "shortest_distances_of_other_pairs_Å": {"Cu–Cu": 3.22, "Cd–Cd": 3.23, "Rb–Cu": 3.39, "Rb–Cd": 3.46, "Rb–Rb": 3.81}, "lowest_mixture_of_other_formulas": [{"formula": "RbCuO", "space_group": "I4/mmm", "share_of_atoms": 0.6, "formation_energy_eV_per_atom": -1.06, "structure_is_from": "the Materials Project"}, {"formula": "CdO", "space_group": "Fm-3m", "share_of_atoms": 0.4, "formation_energy_eV_per_atom": -1.257, "structure_is_from": "the Materials Project"}], "energy_above_that_mixture_meV_per_atom": 48}, "notes_on_the_results": {"notes": ["Through its 4 O, Cd shares edges with 2 Cd. That count leaves out Rb and Cu.", "No moments survive from a start with parallel spins.", "The band gap is indirect, from the zone-boundary point k = (0, 0.5, 0) to Γ. The least direct gap lies at Γ. Here k is in the reciprocal axes of the conventional cell."]}, "run_times": {"relaxation_and_ground_state": ["The learned potential PET-MAD, first guess at the structure, which DFT may not use (10 atoms): 7 s on 4 vCPUs (Intel Xeon).", "r²SCAN single point, 2 runs (10 atoms): 14 s (54 k-points, spin-polarised) and 21 s (200 k-points) on 4 vCPUs (Intel Xeon).", "r²SCAN relaxation (10 atoms, 54 k-points, 6 steps): 16 s on 4 vCPUs (Intel Xeon).", "r²SCAN single point with band energies, 3 runs (10 atoms, 54 k-points): from 8 s (bands at 19 k-points) to 25 s (bands at 110 k-points) on 4 vCPUs (Intel Xeon), summing to 41 s.", "Together these used 6.6 vCPU-minutes."]}}